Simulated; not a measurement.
{"series": "cyclo[C(CH3)(NCH3)N(CH3)Si]*, on the clean faces of conductors", "what_changes": "the face", "about": "These values are gathered from the members' own records, and the series may have further members that aren't given here. A pair of members is compared in the methods that have both. The methods disagree on it if two put it in opposite orders, each by more than any stated margin, and it's otherwise too close to tell if one is within that margin. Signs are counted likewise. A percentage is null where the mean size is within the margin. Agreement between methods doesn't show that they're right.", "quantities": [{"quantity": "the energy of 4 CH4(g) + 2 NH3(g) + SiH4(g) → cyclo[C(CH3)(NCH3)N(CH3)Si]* + 8.5 H2(g), in eV", "methods_and_checks": ["Plane-wave PAW DFT. rev-vdW-DF2 made the structures and vibrations, from starts that learned potentials proposed, and r²SCAN+rVV10, optB88-vdW and RPBE are single points on those structures. optB88-vdW is close kin to rev-vdW-DF2, so their agreement shows little, and RPBE has no dispersion, so it binds large fragments too weakly. A star marks what is adsorbed. Each fragment is alone in its cell on a clean face, where a film that grows is crowded and rough. Energies are electronic, with no zero-point energy unless they say so. Against 9 binding energies of H, O and small molecules on Ru, Rh and Ir, derived from measurements, the mean absolute error was 0.33 eV (29% of the mean size) in rev-vdW-DF2, 0.49 (43%) in r²SCAN+rVV10, 0.33 (29%) in optB88-vdW and 0.29 (25%) in RPBE. In rev-vdW-DF2, all of them were too strong. RPBE's error is mostly that of NH₃ and two alkanes, which it binds too weakly or not at all. In rev-vdW-DF2, 7 differences between them of over 0.2 eV (0.61 on average) were 25% off, and 100% had the right sign. So rev-vdW-DF2 missed our pass mark (0.2 eV and 25%, with differences under 50% off and 85% right in sign). Trends between faces are barely tested. No measured case had a halogen, a precursor or a large ligand, or was on Mo or a compound."], "members": [{"member": "Co(0001)", "rev-vdW-DF2": 3.01, "r²SCAN+rVV10": 3.86, "optB88-vdW": 3.06, "RPBE": 5.8}, {"member": "Ir(111)", "rev-vdW-DF2": 1.58, "r²SCAN+rVV10": 1.73, "optB88-vdW": 1.7, "RPBE": 4.35}, {"member": "Ni(111)", "note": "In DFT 3 of its 6 starts didn't stay whole, and the lowest of those became SiN(C(CH3)(NCH3))(CH3)*, so this minimum may be a high and short-lived one, whose energy is no guide to how strongly the face binds it.", "rev-vdW-DF2": 2.74, "r²SCAN+rVV10": 3.31, "optB88-vdW": 2.74, "RPBE": 5.46}, {"member": "NiSi(010)", "note": "In DFT 1 of its 7 starts didn't stay whole, and the lowest of those became SiN(C(CH3)(NCH3))(CH3)*, so this minimum may be a high and short-lived one, whose energy is no guide to how strongly the face binds it.", "rev-vdW-DF2": 2.82, "r²SCAN+rVV10": 3.2, "optB88-vdW": 2.86, "RPBE": 5.24}, {"member": "Ru(10-11)", "note": "It has a pose 0.10 eV lower in rev-vdW-DF2 that counts as broken, though its C–Si distance is only 2.58 Å, so its energy depends on where a bond is taken to end. In DFT 1 of its 3 starts didn't stay whole, and the lowest of those became SiN(C(CH3)(NCH3))(CH3)*, so this minimum may be a high and short-lived one, whose energy is no guide to how strongly the face binds it.", "rev-vdW-DF2": 0.72, "r²SCAN+rVV10": 1.0, "optB88-vdW": 0.85, "RPBE": 3.43}], "agreement": {"margin": 0.05, "all methods but RPBE": {"on_each_member's_sign": {"agree": 5, "disagree": 0}, "on_each_pair's_order": {"agree": 9, "disagree": 1}}, "all methods": {"on_each_member's_sign": {"agree": 5, "disagree": 0}, "on_each_pair's_order": {"agree": 9, "disagree": 1}}, "r²SCAN+rVV10 against rev-vdW-DF2": {"on_each_member's_sign": {"agree": 5, "disagree": 0}, "on_each_pair's_order": {"agree": 9, "disagree": 1}, "mean_difference": 0.446, "mean_absolute_difference_as_percent_of_the_mean_size": 20.5, "mean_absolute_difference_in_changes_between_members_as_percent_of_their_mean_size": 29.0}, "optB88-vdW against rev-vdW-DF2": {"on_each_member's_sign": {"agree": 5, "disagree": 0}, "on_each_pair's_order": {"agree": 10, "disagree": 0}, "mean_difference": 0.068, "mean_absolute_difference_as_percent_of_the_mean_size": 3.1, "mean_absolute_difference_in_changes_between_members_as_percent_of_their_mean_size": 5.8}, "RPBE against rev-vdW-DF2": {"on_each_member's_sign": {"agree": 5, "disagree": 0}, "on_each_pair's_order": {"agree": 9, "disagree": 1}, "mean_difference": 2.68, "mean_absolute_difference_as_percent_of_the_mean_size": 123.4, "mean_absolute_difference_in_changes_between_members_as_percent_of_their_mean_size": 13.7}}}]}